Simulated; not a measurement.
{"formula": "Ta4InC3", "space_group": "P6_3/mmc", "property": "relaxed structure and formation energy", "method": {"name": "r²SCAN", "program": "dft", "known_error": "On alloys and other crystals with few anions or none in our tests, it missed measured formation enthalpies by 0.05 eV per atom and volumes by 1.5% on average. Its competing phases and elements may have used any of our builds. Put on one zero, their energies agreed within 0.13 meV per atom in nine of ten, but about one magnetic run in fifty ended in another state."}, "notes": ["A learned potential took the relaxation's first steps, and DFT finished it. No distortion of lower symmetry was looked for, except any that an order of spins or orbitals brings, so the crystal may be unstable against one.", "The values with spin–orbit coupling rest on a further run, with no atom moved. All the others leave it out.", "The hull is built from a list of measured and predicted phases of these elements, in the same method. Most of those were relaxed by a learned potential and then loosely by DFT, which in a few left the potential's cell as it was.", "In our tests the cohesive energies of 22 transition metals missed by 0.4 eV per atom on average, and a compound carries its elements' errors in proportion.", "The states at the Fermi level are averaged over about 0.1 eV.", "A label such as Ta1 counts that element's sites, in the structure's order.", "Our list of phases has no other structure of this formula, so none was compared."], "structure": {"cell": {"a": 3.146, "c": 24.853}, "sites": [["Ta", "4e", 0, 0, 0.152], ["Ta", "4f", "1/3", "2/3", 0.0536], ["In", "2c", "1/3", "2/3", 0.25], ["C", "2a", 0, 0, 0], ["C", "4f", "1/3", "2/3", 0.6047]], "relaxed_in": "r²SCAN", "before_relaxation": {"source": "a calculated one from the Open Quantum Materials Database", "space_group": "P6_3/mmc", "cell": {"a": 3.158, "c": 24.961}, "sites": [["Ta", "4e", 0, 0, 0.1521], ["Ta", "4f", "1/3", "2/3", 0.0536], ["In", "2c", "1/3", "2/3", 0.25], ["C", "2a", 0, 0, 0], ["C", "4f", "1/3", "2/3", 0.6049]]}}, "values": {"formation_energy_eV_per_atom": -0.614, "energy_above_hull_meV_per_atom": 12, "cohesive_energy_eV_per_atom": 7.75, "band_gap_eV": 0.0, "states_at_fermi_level_per_eV_per_atom": 0.33, "unenhanced_sommerfeld_coefficient_mJ_per_K2_per_mol_of_atoms": 0.78, "density_g_per_cm3": 13.63, "volume_Å3_per_atom": 13.32, "magnetic_order": "none", "formation_energy_with_spin_orbit_eV_per_atom": -0.612, "band_gap_with_spin_orbit_eV": 0.0, "states_at_fermi_level_with_spin_orbit_per_eV_per_atom": 0.33, "dimensions_of_bonding": 3, "is_polar": false, "nearest_neighbours_Å": {"Ta–C": 2.16, "Ta–In": 3.04}, "neighbours": {"Ta1": "3 C at 2.16 Å, 3 In at 3.04 Å and 9 Ta (3 at 3.05 and 6 at 3.15 Å)", "Ta2": "6 C (3 at 2.22 and 3 at 2.25 Å) and 12 Ta (3 at 3.05, 6 at 3.15 and 3 at 3.22 Å) [TaC₆ octahedron]", "In": "6 Ta at 3.04 Å and 6 In at 3.15 Å [anticuboctahedron]", "C1": "6 Ta at 2.25 Å", "C2": "6 Ta (3 at 2.16 and 3 at 2.22 Å)"}, "lowest_mixture_of_other_formulas": [{"formula": "Ta4C3", "space_group": "R-3m", "share_of_atoms": 0.875, "formation_energy_eV_per_atom": -0.715, "structure_is_from": "our own calculations"}, {"formula": "In", "share_of_atoms": 0.125}], "energy_above_that_mixture_meV_per_atom": 12}, "notes_on_the_results": {"notes": ["Through its 3 C, Ta1 shares edges with 3 Ta, and corners with 9 Ta (Ta–C–Ta 93 to 178°). Through its 6 C, Ta2 shares edges with 12 Ta, and corners with 6 Ta (Ta–C–Ta 178 to 180°). That count leaves out In.", "The formation energy is relative to bcc Ta, tetragonal In and graphite.", "No lower state came from starting with parallel spins."]}, "run_times": {"relaxation_and_ground_state": ["The learned potential PET-MAD, first guess at the structure, which DFT may not use (16 atoms): 15 s on 4 vCPUs (AMD EPYC).", "r²SCAN single point, 5 runs (16 atoms): from 9 s (49 k-points, spin-polarised) to 23 s (512 k-points) on 4 vCPUs (AMD EPYC), summing to 84 s.", "r²SCAN relaxation (16 atoms, 288 k-points, 5 steps): 8 s on 16 vCPUs (AMD EPYC).", "r²SCAN single point with band energies (16 atoms, 294 k-points, bands at 116 k-points): 13 s on 16 vCPUs (AMD EPYC).", "r²SCAN single point with density of states (16 atoms, 162 k-points, 1,296-point k-mesh for the density of states): 12 s on 16 vCPUs (AMD EPYC).", "r²SCAN+SOC single point with density of states (16 atoms, 162 k-points, 1,296-point k-mesh for the density of states): 36 s on 16 vCPUs (AMD EPYC).", "Together these used 25 vCPU-minutes."]}}